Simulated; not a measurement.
{"material": "YGa₂ on 3C-SiC(110)", "family": "contacts to silicon carbide", "design": {"semiconductor": "3C-SiC", "face": "(110)", "contact": "YGa2"}, "name": "YGa₂ on 3C-SiC(110)", "semiconductor": "3C-SiC", "semiconductor_face": "(110)", "contact": "YGa2", "contact_structure": "relaxed from COD 1523117", "contact_space_group": "P6/mmm", "spin": "none, so any magnetic order is left out", "terminating_element": null, "segregated_element": null, "method": "Periodic cells of alternating semiconductor and contact, each with two interfaces and its own orientation of the contact, which takes the strain. The learned potential PET-MAD chose each cell's endings and arrangement. Our DFT code then relaxed all but the semiconductor's middle in r²SCAN (PAW, 480 eV). A barrier joins r²SCAN's Fermi level to the bulk's HSE06 band edges through the electrostatic potential in that middle, with spin–orbit coupling in the valence edge. It and the interface energy are means of the cell's two interfaces. The interface energy is against the bulk semiconductor and the strained contact, whose strain energy is the learned potential's, at the chemical potentials given, which are in the middle of any range that is left free, and against the pure element for any added atoms. That with no reservoir has each cell at the potentials that favour it least, of those that the two crystals allow. A relaxation has settled once its forces are under 0.12 eV/Å and the next step promises under 0.03 eV, or once they are under 0.35 eV/Å and two steps have gained under 0.03 eV.", "check_against_measurements": {"summary": "This method failed its comparison with measurements on such contacts. Against 8 published barriers of cleanly laid or reacted contacts on bare 6H-SiC, it was 0.39 eV off (root mean square), and 0.18 eV too high on average. Seven more, on oxygen-covered 3C-SiC, were 0.71 eV too low. Over all 15, the difference between two contacts was 0.51 eV off, which is worse than the 0.41 eV of predicting none, and had the right sign in only 12 of 23 pairs that differ by 0.2 eV or more. Most compounds, and interface energies, are unchecked. The calculated gaps are 0.11 to 0.14 eV under the measured ones in Hara's thesis (Kyoto University). So these values are this method's, and aren't known to be a real contact's.", "properties": {}}, "notes": ["with one cell, the barrier is that of the arrangement found, and another search could give a different one", "every interface is clean and at 0 K; the search lets the outer 3 to 4 Å of each crystal mix, which for a reactive metal can take up most or all of the contact, as that may be only 11 Å thick", "the search is short and can miss the lowest arrangement, and the barriers have no image lowering or band bending", "the k-mesh is shifted to leave out the zone's centre, so states at a band's very edge aren't sampled; a negative barrier means that the Fermi level lies in the band, and its size is rough", "VASP supplied the band edges' small steps from the k-mesh to the true extrema, and the spin–orbit shift"], "electron_barrier_eV": 0.74, "hole_barrier_eV": 1.48, "hse06_band_gap_eV": 2.22, "interface_energy_J_per_m2": 1.99, "interface_energy_with_no_reservoir_J_per_m2": 2.17, "values_are": "means over the cells", "cells_without_a_result": 0, "barrier_standard_error_eV": 0.27, "barrier_standard_error_is": "from the 0.27 eV by which such a contact's cells usually scatter", "chemical_potentials_against_the_elements_eV": {"Si": -0.36, "C": -0.36, "Y": -1.18, "Ga": -0.59}, "cells": [{"contact_face": "(10-10)", "contact_strains_percent": [4.8, -1.3], "area_angstrom2": 53.6, "formula": "C48Ga22Si48Y12", "electron_barrier_eV": 0.74, "hole_barrier_eV": 1.48, "interface_energy_J_per_m2": 1.99, "k_mesh": [6, 4, 1], "largest_force_eV_per_angstrom": 0.038, "relaxation_settled": true, "thickest_mixed_layer_angstrom": 0.0, "contact_atoms": 34, "contact_atoms_over_3.6_angstrom_from_the_semiconductors": 22, "structure_from_the_learned_potential": {"lattice_angstrom": [[-6.157, 0.0, 0.0], [-3.079, -8.707, 0.0], [0.01, -2.174, 32.678]], "species": ["Ga", "Ga", "Ga", "Y", "Y", "Y", "Ga", "Ga", "C", "C", "Si", "Si", "C", "C", "Si", "Si", "Si", "C", "C", "Si", "Si", "Si", "C", "C", "Si", "C", "Si", "C", "Si", "C", "Si", "C", "Si", "C", "Si", "C", "Si", "C", "Si", "C", "Si", "C", "Si", "C", "Si", "C", "Si", "C", "Si", "C", "Si", "C", "Si", "C", "Si", "C", "Si", "C", "Si", "C", "Si", "C", "Si", "C", "Si", "C", "Si", "C", "Si", "C", "Si", "C", "Si", "C", "Si", "C", "Si", "C", "Si", "C", "Si", "C", "Si", "C", "Si", "C", "Si", "C", "C", "C", "Si", "Si", "Si", "C", "C", "Si", "Si", "Si", "C", "C", "Si", "Si", "C", "C", "Ga", "Ga", "Y", "Y", "Y", "Ga", "Ga", "Ga", "Ga", "Ga", "Ga", "Y", "Y", "Y", "Ga", "Ga", "Ga", "Ga", "Ga", "Ga", "Y", "Y", "Y", "Ga", "Ga", "Ga"], "cartesian_positions_angstrom": [[-3.034, -3.403, -12.185], [-5.93, -0.577, -12.108], [-6.144, -6.225, -12.084], [-3.098, -6.223, -11.26], [-2.981, -0.138, -10.806], [-6.186, -3.603, -10.684], [-3.01, -8.508, -9.782], [-3.079, -3.702, -9.76], [-6.16, -5.418, -8.571], [-3.079, -5.394, -8.529], [-7.696, -6.479, -8.504], [-4.621, -6.467, -8.497], [-3.077, -0.99, -8.468], [-6.154, -1.221, -8.43], [-1.636, -2.152, -8.397], [-4.519, -2.153, -8.395], [-6.157, -4.374, -6.984], [-4.599, -7.606, -6.958], [-7.716, -7.606, -6.956], [-6.158, -8.666, -6.96], [-3.078, -4.368, -6.916], [-9.236, -8.728, -6.917], [-1.548, -3.285, -6.898], [-4.608, -3.287, -6.896], [-7.696, -6.53, -5.394], [-6.157, -1.09, -5.378], [-4.618, -6.528, -5.394], [-3.078, -1.07, -5.4], [-4.613, -2.173, -5.378], [-6.158, -5.444, -5.406], [-1.543, -2.174, -5.379], [-3.078, -5.453, -5.386], [-6.157, -4.354, -3.848], [-7.696, -7.619, -3.848], [-3.079, -4.354, -3.848], [-4.618, -7.619, -3.848], [-3.079, 0.0, -3.848], [-4.618, -3.265, -3.848], [0.0, 0.0, -3.848], [-1.539, -3.265, -3.848], [-4.618, -2.177, -2.309], [-6.157, -5.442, -2.309], [-1.539, -2.177, -2.309], [-3.079, -5.442, -2.309], [-4.618, -6.531, -2.309], [-3.079, -1.088, -2.309], [-7.696, -6.531, -2.309], [-6.157, -1.088, -2.309], [-3.079, 0.0, -0.77], [-4.618, -3.265, -0.77], [0.0, 0.0, -0.77], [-1.539, -3.265, -0.77], [-3.079, -4.354, -0.77], [-4.618, -7.619, -0.77], [-6.157, -4.354, -0.77], [-7.696, -7.619, -0.77], [-4.618, -6.531, 0.77], [-3.079, -1.088, 0.77], [-7.696, -6.531, 0.77], [-6.157, -1.088, 0.77], [-1.539, -2.177, 0.77], [-3.079, -5.442, 0.77], [-4.618, -2.177, 0.77], [-6.157, -5.442, 0.77], [-3.079, -4.354, 2.309], [-4.618, -7.619, 2.309], [-6.157, -4.354, 2.309], [-7.696, -7.619, 2.309], [0.0, 0.0, 2.309], [-1.539, -3.265, 2.309], [-3.079, 0.0, 2.309], [-4.618, -3.265, 2.309], [-1.539, -2.177, 3.848], [-3.079, -5.442, 3.848], [-4.618, -2.177, 3.848], [-6.157, -5.442, 3.848], [-7.696, -6.531, 3.848], [-6.157, -1.088, 3.848], [-4.618, -6.531, 3.848], [-3.079, -1.088, 3.848], [0.006, 0.002, 5.38], [-1.54, -3.268, 5.404], [-3.084, 0.002, 5.38], [-4.617, -3.278, 5.385], [-6.157, -4.353, 5.394], [-7.696, -7.6, 5.399], [-3.078, -4.355, 5.396], [-4.618, -7.623, 5.376], [-6.148, -1.112, 6.896], [-3.087, -1.11, 6.898], [-4.617, -6.556, 6.917], [-4.617, -2.194, 6.916], [-7.698, -6.491, 6.961], [-6.137, -5.432, 6.957], [-3.099, -5.431, 6.956], [-1.54, -2.2, 6.986], [-9.138, -8.688, 8.398], [-6.254, -8.687, 8.4], [-4.616, -7.756, 8.431], [-7.696, -7.525, 8.467], [-6.16, -4.295, 8.495], [-3.079, -4.308, 8.508], [-4.618, -3.222, 8.528], [-1.542, -3.248, 8.57], [-4.617, -1.535, 9.762], [-4.552, -6.336, 9.782], [-1.564, -1.435, 10.685], [-7.602, -6.662, 10.802], [-4.636, -4.051, 11.262], [-1.519, -4.055, 12.093], [-4.379, -7.122, 12.107], [-4.564, -1.234, 12.187], [-3.062, -5.476, 13.411], [-6.271, -2.537, 13.39], [-6.209, -8.293, 13.219], [-3.021, -8.397, 14.546], [-6.123, -5.482, 14.542], [-3.053, -2.62, 14.556], [-2.98, -5.525, 15.806], [-6.138, -2.596, 15.791], [-6.084, -8.422, 15.66], [-4.616, -6.936, 16.887], [-1.479, -4.054, 17.017], [-4.534, -1.156, 16.877], [-1.502, -1.125, 18.133], [-7.664, -6.969, 18.124], [-4.557, -4.039, 18.132], [-4.719, -6.891, 19.29], [-1.574, -3.947, 19.457], [-4.582, -1.12, 19.271]]}, "structure_relaxed_in_r2scan": {"lattice_angstrom": [[-6.157, 0.0, 0.0], [-3.079, -8.707, 0.0], [-0.002, -2.123, 32.662]], "species": ["Ga", "Ga", "Ga", "Y", "Y", "Y", "Ga", "Ga", "C", "C", "Si", "Si", "C", "C", "Si", "Si", "Si", "C", "C", "Si", "Si", "Si", "C", "C", "Si", "C", "Si", "C", "Si", "C", "Si", "C", "Si", "C", "Si", "C", "Si", "C", "Si", "C", "Si", "C", "Si", "C", "Si", "C", "Si", "C", "Si", "C", "Si", "C", "Si", "C", "Si", "C", "Si", "C", "Si", "C", "Si", "C", "Si", "C", "Si", "C", "Si", "C", "Si", "C", "Si", "C", "Si", "C", "Si", "C", "Si", "C", "Si", "C", "Si", "C", "Si", "C", "Si", "C", "Si", "C", "C", "C", "Si", "Si", "Si", "C", "C", "Si", "Si", "Si", "C", "C", "Si", "Si", "C", "C", "Ga", "Ga", "Y", "Y", "Y", "Ga", "Ga", "Ga", "Ga", "Ga", "Ga", "Y", "Y", "Y", "Ga", "Ga", "Ga", "Ga", "Ga", "Ga", "Y", "Y", "Y", "Ga", "Ga", "Ga"], "cartesian_positions_angstrom": [[-3.015, -3.504, -12.217], [-5.972, -0.627, -12.103], [-6.11, -6.336, -12.044], [-3.092, -6.265, -11.183], [-3.011, -0.39, -10.854], [-6.141, -3.651, -10.675], [-3.028, -8.535, -9.764], [-3.067, -3.677, -9.78], [-6.16, -5.413, -8.593], [-3.081, -5.372, -8.569], [-7.695, -6.477, -8.508], [-4.623, -6.477, -8.512], [-3.079, -0.991, -8.459], [-6.154, -1.219, -8.41], [-1.629, -2.144, -8.391], [-4.526, -2.151, -8.396], [-6.158, -4.38, -6.987], [-4.596, -7.597, -6.959], [-7.719, -7.598, -6.956], [-6.157, -8.658, -6.956], [-3.08, -4.366, -6.924], [-9.237, -8.728, -6.909], [-1.546, -3.288, -6.901], [-4.612, -3.289, -6.9], [-7.697, -6.529, -5.394], [-6.158, -1.091, -5.374], [-4.617, -6.528, -5.395], [-3.079, -1.068, -5.401], [-4.614, -2.178, -5.382], [-6.158, -5.444, -5.405], [-1.544, -2.177, -5.381], [-3.078, -5.449, -5.39], [-6.157, -4.354, -3.848], [-7.696, -7.619, -3.848], [-3.079, -4.354, -3.848], [-4.618, -7.619, -3.848], [-3.079, 0.0, -3.848], [-4.618, -3.265, -3.848], [0.0, 0.0, -3.848], [-1.539, -3.265, -3.848], [-4.618, -2.177, -2.309], [-6.157, -5.442, -2.309], [-1.539, -2.177, -2.309], [-3.079, -5.442, -2.309], [-4.618, -6.531, -2.309], [-3.079, -1.088, -2.309], [-7.696, -6.531, -2.309], [-6.157, -1.088, -2.309], [-3.079, 0.0, -0.77], [-4.618, -3.265, -0.77], [0.0, 0.0, -0.77], [-1.539, -3.265, -0.77], [-3.079, -4.354, -0.77], [-4.618, -7.619, -0.77], [-6.157, -4.354, -0.77], [-7.696, -7.619, -0.77], [-4.618, -6.531, 0.77], [-3.079, -1.088, 0.77], [-7.696, -6.531, 0.77], [-6.157, -1.088, 0.77], [-1.539, -2.177, 0.77], [-3.079, -5.442, 0.77], [-4.618, -2.177, 0.77], [-6.157, -5.442, 0.77], [-3.079, -4.354, 2.309], [-4.618, -7.619, 2.309], [-6.157, -4.354, 2.309], [-7.696, -7.619, 2.309], [0.0, 0.0, 2.309], [-1.539, -3.265, 2.309], [-3.079, 0.0, 2.309], [-4.618, -3.265, 2.309], [-1.539, -2.177, 3.848], [-3.079, -5.442, 3.848], [-4.618, -2.177, 3.848], [-6.157, -5.442, 3.848], [-7.696, -6.531, 3.848], [-6.157, -1.088, 3.848], [-4.618, -6.531, 3.848], [-3.079, -1.088, 3.848], [0.004, 0.0, 5.381], [-1.54, -3.266, 5.405], [-3.083, 0.001, 5.381], [-4.618, -3.272, 5.39], [-6.156, -4.35, 5.395], [-7.697, -7.598, 5.402], [-3.08, -4.351, 5.394], [-4.618, -7.62, 5.376], [-6.152, -1.109, 6.9], [-3.085, -1.109, 6.901], [-4.619, -6.55, 6.911], [-4.62, -2.186, 6.924], [-7.697, -6.478, 6.956], [-6.135, -5.417, 6.959], [-3.102, -5.419, 6.957], [-1.54, -2.201, 6.987], [-9.143, -8.678, 8.396], [-6.248, -8.672, 8.391], [-4.616, -7.746, 8.415], [-7.697, -7.516, 8.461], [-6.163, -4.296, 8.512], [-3.078, -4.296, 8.508], [-4.62, -3.191, 8.569], [-1.542, -3.233, 8.592], [-4.605, -1.491, 9.778], [-4.568, -6.348, 9.767], [-1.522, -1.445, 10.672], [-7.634, -6.884, 10.852], [-4.635, -4.069, 11.183], [-1.49, -4.125, 12.048], [-4.429, -7.128, 12.109], [-4.552, -1.296, 12.213], [-3.025, -5.528, 13.357], [-6.28, -2.59, 13.363], [-6.158, -8.402, 13.241], [-3.024, -8.452, 14.527], [-6.109, -5.534, 14.528], [-3.038, -2.658, 14.568], [-3.023, -5.533, 15.774], [-6.11, -2.655, 15.783], [-6.118, -8.439, 15.693], [-4.575, -7.005, 16.879], [-1.505, -4.078, 16.97], [-4.565, -1.177, 16.891], [-1.491, -1.171, 18.136], [-7.657, -7.004, 18.094], [-4.565, -4.088, 18.138], [-4.742, -6.93, 19.299], [-1.533, -4.037, 19.42], [-4.565, -1.16, 19.307]]}}], "notes_on_the_results": {"notes": ["the search could add or remove atoms at the chemical potentials given, as if from a reservoir, and the interface energy includes what that gained; had the two crystals been their only source, with pure elements left over, the same cells would give 2.17 J/m², or less if those elements reacted in turn"]}, "run_times": ["structure search with the learned potential PET-MAD (130 atoms): 765 s on 16 vCPUs (AMD EPYC).", "r²SCAN relaxation in our DFT code (130 atoms): 100 s on 16 vCPUs (Intel Xeon).", "r²SCAN single point in our DFT code (130 atoms): 445 s on 16 vCPUs (Intel Xeon)."]}